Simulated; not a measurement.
{"series": "exchange with a surface group, as the crystal changes (reaction: SiHCl₃(g) + H* → SiHCl₂* + HCl(g); face: (110); cover of the other sites: H)", "what_changes": "the crystal", "about": "These values are gathered from the members' own records, and the series may have further members that aren't given here. A pair of members is compared in the methods that have both. The methods disagree on it if two put it in opposite orders, each by more than any stated margin, and it's otherwise too close to tell if one is within that margin. Signs are counted likewise. A percentage is null where the mean size is within the margin. Agreement between methods doesn't show that they're right.", "quantities": [{"quantity": "the barrier from the lowest earlier minimum on the surface to the saddle, in eV", "methods_and_checks": ["Plane-wave PAW DFT on slabs in the DFT code, with no zero-point terms. A learned potential proposed the structures, r²SCAN+rVV10 converged them, and any other method is a single point on those. This sort of step hasn't been checked against measurements. Where 17 of our saddles' energies from the gas were set against experiments, mostly for small molecules on silicon and metals, r²SCAN+rVV10 was off by 0.38 eV on average (70% of their mean size), and too low in 16. On the same structures the error was 0.30 eV (55%) in rev-vdW-DF2, 0.28 eV (51%) in RPBE. RPBE has no dispersion term, so can put a state that dispersion binds, as it does a large adsorbed molecule, far too high. The methods' agreement is therefore also counted without it. A value “on a cluster” is a hybrid's on the slab, corrected to the named method on a cluster that is cut from it, and so isn't independent of that hybrid's."], "members": [{"member": "Ge, at a surface Ge atom", "r²SCAN+rVV10": 2.2, "CCSD(T) on a cluster": 2.55, "HSE06-D3(BJ)": 2.18, "rev-vdW-DF2": 2.04, "RPBE": 2.48, "ωB97M-V": 2.55}, {"member": "Si, at a surface Si atom", "r²SCAN+rVV10": 2.48, "CCSD(T) on a cluster": 2.81, "HSE06-D3(BJ)": 2.43, "rev-vdW-DF2": 2.34, "RPBE": 2.8, "ωB97M-V": 2.81}], "agreement": {"margin": 0.03, "all methods but CCSD(T) on a cluster and RPBE": {"on_each_member's_sign": {"agree": 2, "disagree": 0}, "on_each_pair's_order": {"agree": 1, "disagree": 0}}, "all methods": {"on_each_member's_sign": {"agree": 2, "disagree": 0}, "on_each_pair's_order": {"agree": 1, "disagree": 0}}, "HSE06-D3(BJ) against r²SCAN+rVV10": {"on_each_member's_sign": {"agree": 2, "disagree": 0}, "on_each_pair's_order": {"agree": 1, "disagree": 0}, "mean_difference": -0.035, "mean_absolute_difference_as_percent_of_the_mean_size": 1.5, "mean_absolute_difference_in_changes_between_members_as_percent_of_their_mean_size": 10.7}, "rev-vdW-DF2 against r²SCAN+rVV10": {"on_each_member's_sign": {"agree": 2, "disagree": 0}, "on_each_pair's_order": {"agree": 1, "disagree": 0}, "mean_difference": -0.15, "mean_absolute_difference_as_percent_of_the_mean_size": 6.4, "mean_absolute_difference_in_changes_between_members_as_percent_of_their_mean_size": 7.1}, "ωB97M-V against r²SCAN+rVV10": {"on_each_member's_sign": {"agree": 2, "disagree": 0}, "on_each_pair's_order": {"agree": 1, "disagree": 0}, "mean_difference": 0.34, "mean_absolute_difference_as_percent_of_the_mean_size": 14.5, "mean_absolute_difference_in_changes_between_members_as_percent_of_their_mean_size": 7.1}, "CCSD(T) on a cluster against r²SCAN+rVV10": {"on_each_member's_sign": {"agree": 2, "disagree": 0}, "on_each_pair's_order": {"agree": 1, "disagree": 0}, "mean_difference": 0.34, "mean_absolute_difference_as_percent_of_the_mean_size": 14.5, "mean_absolute_difference_in_changes_between_members_as_percent_of_their_mean_size": 7.1}, "RPBE against r²SCAN+rVV10": {"on_each_member's_sign": {"agree": 2, "disagree": 0}, "on_each_pair's_order": {"agree": 1, "disagree": 0}, "mean_difference": 0.3, "mean_absolute_difference_as_percent_of_the_mean_size": 12.8, "mean_absolute_difference_in_changes_between_members_as_percent_of_their_mean_size": 14.3}}}, {"quantity": "the largest rise on the whole way from the reactants to the products, any desorption included, in eV", "methods_and_checks": ["Plane-wave PAW DFT on slabs in the DFT code, with no zero-point terms. A learned potential proposed the structures, r²SCAN+rVV10 converged them, and any other method is a single point on those. This sort of step hasn't been checked against measurements. Where 17 of our saddles' energies from the gas were set against experiments, mostly for small molecules on silicon and metals, r²SCAN+rVV10 was off by 0.38 eV on average (70% of their mean size), and too low in 16. On the same structures the error was 0.30 eV (55%) in rev-vdW-DF2, 0.28 eV (51%) in RPBE. RPBE has no dispersion term, so can put a state that dispersion binds, as it does a large adsorbed molecule, far too high. The methods' agreement is therefore also counted without it. A value “on a cluster” is a hybrid's on the slab, corrected to the named method on a cluster that is cut from it, and so isn't independent of that hybrid's."], "members": [{"member": "Ge, at a surface Ge atom", "r²SCAN+rVV10": 2.2, "CCSD(T) on a cluster": 2.55, "HSE06-D3(BJ)": 2.18, "rev-vdW-DF2": 2.04, "RPBE": 2.63, "ωB97M-V": 2.55}, {"member": "Si, at a surface Si atom", "r²SCAN+rVV10": 2.48, "CCSD(T) on a cluster": 2.81, "HSE06-D3(BJ)": 2.43, "rev-vdW-DF2": 2.34, "RPBE": 2.96, "ωB97M-V": 2.81}], "agreement": {"margin": 0.03, "all methods but CCSD(T) on a cluster and RPBE": {"on_each_member's_sign": {"agree": 2, "disagree": 0}, "on_each_pair's_order": {"agree": 1, "disagree": 0}}, "all methods": {"on_each_member's_sign": {"agree": 2, "disagree": 0}, "on_each_pair's_order": {"agree": 1, "disagree": 0}}, "HSE06-D3(BJ) against r²SCAN+rVV10": {"on_each_member's_sign": {"agree": 2, "disagree": 0}, "on_each_pair's_order": {"agree": 1, "disagree": 0}, "mean_difference": -0.035, "mean_absolute_difference_as_percent_of_the_mean_size": 1.5, "mean_absolute_difference_in_changes_between_members_as_percent_of_their_mean_size": 10.7}, "rev-vdW-DF2 against r²SCAN+rVV10": {"on_each_member's_sign": {"agree": 2, "disagree": 0}, "on_each_pair's_order": {"agree": 1, "disagree": 0}, "mean_difference": -0.15, "mean_absolute_difference_as_percent_of_the_mean_size": 6.4, "mean_absolute_difference_in_changes_between_members_as_percent_of_their_mean_size": 7.1}, "ωB97M-V against r²SCAN+rVV10": {"on_each_member's_sign": {"agree": 2, "disagree": 0}, "on_each_pair's_order": {"agree": 1, "disagree": 0}, "mean_difference": 0.34, "mean_absolute_difference_as_percent_of_the_mean_size": 14.5, "mean_absolute_difference_in_changes_between_members_as_percent_of_their_mean_size": 7.1}, "CCSD(T) on a cluster against r²SCAN+rVV10": {"on_each_member's_sign": {"agree": 2, "disagree": 0}, "on_each_pair's_order": {"agree": 1, "disagree": 0}, "mean_difference": 0.34, "mean_absolute_difference_as_percent_of_the_mean_size": 14.5, "mean_absolute_difference_in_changes_between_members_as_percent_of_their_mean_size": 7.1}, "RPBE against r²SCAN+rVV10": {"on_each_member's_sign": {"agree": 2, "disagree": 0}, "on_each_pair's_order": {"agree": 1, "disagree": 0}, "mean_difference": 0.455, "mean_absolute_difference_as_percent_of_the_mean_size": 19.4, "mean_absolute_difference_in_changes_between_members_as_percent_of_their_mean_size": 17.9}}}, {"quantity": "the saddle's energy from the gas, in eV", "methods_and_checks": ["Plane-wave PAW DFT on slabs in the DFT code, with no zero-point terms. A learned potential proposed the structures, r²SCAN+rVV10 converged them, and any other method is a single point on those. This sort of step hasn't been checked against measurements. Where 17 of our saddles' energies from the gas were set against experiments, mostly for small molecules on silicon and metals, r²SCAN+rVV10 was off by 0.38 eV on average (70% of their mean size), and too low in 16. On the same structures the error was 0.30 eV (55%) in rev-vdW-DF2, 0.28 eV (51%) in RPBE. RPBE has no dispersion term, so can put a state that dispersion binds, as it does a large adsorbed molecule, far too high. The methods' agreement is therefore also counted without it. A value “on a cluster” is a hybrid's on the slab, corrected to the named method on a cluster that is cut from it, and so isn't independent of that hybrid's."], "members": [{"member": "Ge, at a surface Ge atom", "r²SCAN+rVV10": 1.93, "CCSD(T) on a cluster": 2.24, "HSE06-D3(BJ)": 1.79, "rev-vdW-DF2": 1.78, "RPBE": 2.63, "ωB97M-V": 2.23}, {"member": "Si, at a surface Si atom", "r²SCAN+rVV10": 2.21, "CCSD(T) on a cluster": 2.49, "HSE06-D3(BJ)": 2.05, "rev-vdW-DF2": 2.07, "RPBE": 2.96, "ωB97M-V": 2.48}], "agreement": {"margin": 0.03, "all methods but CCSD(T) on a cluster and RPBE": {"on_each_member's_sign": {"agree": 2, "disagree": 0}, "on_each_pair's_order": {"agree": 1, "disagree": 0}}, "all methods": {"on_each_member's_sign": {"agree": 2, "disagree": 0}, "on_each_pair's_order": {"agree": 1, "disagree": 0}}, "HSE06-D3(BJ) against r²SCAN+rVV10": {"on_each_member's_sign": {"agree": 2, "disagree": 0}, "on_each_pair's_order": {"agree": 1, "disagree": 0}, "mean_difference": -0.15, "mean_absolute_difference_as_percent_of_the_mean_size": 7.2, "mean_absolute_difference_in_changes_between_members_as_percent_of_their_mean_size": 7.1}, "rev-vdW-DF2 against r²SCAN+rVV10": {"on_each_member's_sign": {"agree": 2, "disagree": 0}, "on_each_pair's_order": {"agree": 1, "disagree": 0}, "mean_difference": -0.145, "mean_absolute_difference_as_percent_of_the_mean_size": 7.0, "mean_absolute_difference_in_changes_between_members_as_percent_of_their_mean_size": 3.6}, "ωB97M-V against r²SCAN+rVV10": {"on_each_member's_sign": {"agree": 2, "disagree": 0}, "on_each_pair's_order": {"agree": 1, "disagree": 0}, "mean_difference": 0.285, "mean_absolute_difference_as_percent_of_the_mean_size": 13.8, "mean_absolute_difference_in_changes_between_members_as_percent_of_their_mean_size": 10.7}, "CCSD(T) on a cluster against r²SCAN+rVV10": {"on_each_member's_sign": {"agree": 2, "disagree": 0}, "on_each_pair's_order": {"agree": 1, "disagree": 0}, "mean_difference": 0.295, "mean_absolute_difference_as_percent_of_the_mean_size": 14.3, "mean_absolute_difference_in_changes_between_members_as_percent_of_their_mean_size": 10.7}, "RPBE against r²SCAN+rVV10": {"on_each_member's_sign": {"agree": 2, "disagree": 0}, "on_each_pair's_order": {"agree": 1, "disagree": 0}, "mean_difference": 0.725, "mean_absolute_difference_as_percent_of_the_mean_size": 35.0, "mean_absolute_difference_in_changes_between_members_as_percent_of_their_mean_size": 17.9}}}, {"quantity": "the adsorption energy, in eV", "methods_and_checks": ["Plane-wave PAW DFT on slabs in the DFT code, with no zero-point terms. A learned potential proposed the structures, r²SCAN+rVV10 converged them, and any other method is a single point on those. This sort of step hasn't been checked against measurements. Where 17 of our saddles' energies from the gas were set against experiments, mostly for small molecules on silicon and metals, r²SCAN+rVV10 was off by 0.38 eV on average (70% of their mean size), and too low in 16. On the same structures the error was 0.30 eV (55%) in rev-vdW-DF2, 0.28 eV (51%) in RPBE. RPBE has no dispersion term, so can put a state that dispersion binds, as it does a large adsorbed molecule, far too high. The methods' agreement is therefore also counted without it. A value “on a cluster” is a hybrid's on the slab, corrected to the named method on a cluster that is cut from it, and so isn't independent of that hybrid's."], "members": [{"member": "Ge, at a surface Ge atom", "r²SCAN+rVV10": -0.27, "CCSD(T) on a cluster": -0.31, "HSE06-D3(BJ)": -0.39, "rev-vdW-DF2": -0.26, "RPBE": 0.15, "ωB97M-V": -0.32}, {"member": "Si, at a surface Si atom", "r²SCAN+rVV10": -0.27, "CCSD(T) on a cluster": -0.32, "HSE06-D3(BJ)": -0.38, "rev-vdW-DF2": -0.27, "RPBE": 0.16, "ωB97M-V": -0.33}], "agreement": {"margin": 0.03, "all methods but CCSD(T) on a cluster and RPBE": {"on_each_member's_sign": {"agree": 2, "disagree": 0}, "on_each_pair's_order": {"agree": 0, "disagree": 0, "too_close_to_tell": 1}}, "all methods": {"on_each_member's_sign": {"agree": 0, "disagree": 2}, "on_each_pair's_order": {"agree": 0, "disagree": 0, "too_close_to_tell": 1}}, "HSE06-D3(BJ) against r²SCAN+rVV10": {"on_each_member's_sign": {"agree": 2, "disagree": 0}, "on_each_pair's_order": {"agree": 0, "disagree": 0, "too_close_to_tell": 1}, "mean_difference": -0.115, "mean_absolute_difference_as_percent_of_the_mean_size": 42.6, "mean_absolute_difference_in_changes_between_members_as_percent_of_their_mean_size": null}, "rev-vdW-DF2 against r²SCAN+rVV10": {"on_each_member's_sign": {"agree": 2, "disagree": 0}, "on_each_pair's_order": {"agree": 0, "disagree": 0, "too_close_to_tell": 1}, "mean_difference": 0.005, "mean_absolute_difference_as_percent_of_the_mean_size": 1.9, "mean_absolute_difference_in_changes_between_members_as_percent_of_their_mean_size": null}, "ωB97M-V against r²SCAN+rVV10": {"on_each_member's_sign": {"agree": 2, "disagree": 0}, "on_each_pair's_order": {"agree": 0, "disagree": 0, "too_close_to_tell": 1}, "mean_difference": -0.055, "mean_absolute_difference_as_percent_of_the_mean_size": 20.4, "mean_absolute_difference_in_changes_between_members_as_percent_of_their_mean_size": null}, "CCSD(T) on a cluster against r²SCAN+rVV10": {"on_each_member's_sign": {"agree": 2, "disagree": 0}, "on_each_pair's_order": {"agree": 0, "disagree": 0, "too_close_to_tell": 1}, "mean_difference": -0.045, "mean_absolute_difference_as_percent_of_the_mean_size": 16.7, "mean_absolute_difference_in_changes_between_members_as_percent_of_their_mean_size": null}, "RPBE against r²SCAN+rVV10": {"on_each_member's_sign": {"agree": 0, "disagree": 2}, "on_each_pair's_order": {"agree": 0, "disagree": 0, "too_close_to_tell": 1}, "mean_difference": 0.425, "mean_absolute_difference_as_percent_of_the_mean_size": 157.4, "mean_absolute_difference_in_changes_between_members_as_percent_of_their_mean_size": null}}}, {"quantity": "the reaction energy, in eV", "methods_and_checks": ["Plane-wave PAW DFT on slabs in the DFT code, with no zero-point terms. A learned potential proposed the structures, r²SCAN+rVV10 converged them, and any other method is a single point on those. This sort of step hasn't been checked against measurements. Where 17 of our saddles' energies from the gas were set against experiments, mostly for small molecules on silicon and metals, r²SCAN+rVV10 was off by 0.38 eV on average (70% of their mean size), and too low in 16. On the same structures the error was 0.30 eV (55%) in rev-vdW-DF2, 0.28 eV (51%) in RPBE. RPBE has no dispersion term, so can put a state that dispersion binds, as it does a large adsorbed molecule, far too high. The methods' agreement is therefore also counted without it. A value “on a cluster” is a hybrid's on the slab, corrected to the named method on a cluster that is cut from it, and so isn't independent of that hybrid's."], "members": [{"member": "Ge, at a surface Ge atom", "r²SCAN+rVV10": 0.52, "HSE06-D3(BJ)": 0.28, "rev-vdW-DF2": 0.45, "RPBE": 0.87, "ωB97M-V": 0.48}, {"member": "Si, at a surface Si atom", "r²SCAN+rVV10": 0.7, "HSE06-D3(BJ)": 0.44, "rev-vdW-DF2": 0.61, "RPBE": 1.05, "ωB97M-V": 0.65}], "agreement": {"margin": 0.03, "all methods but RPBE": {"on_each_member's_sign": {"agree": 2, "disagree": 0}, "on_each_pair's_order": {"agree": 1, "disagree": 0}}, "all methods": {"on_each_member's_sign": {"agree": 2, "disagree": 0}, "on_each_pair's_order": {"agree": 1, "disagree": 0}}, "HSE06-D3(BJ) against r²SCAN+rVV10": {"on_each_member's_sign": {"agree": 2, "disagree": 0}, "on_each_pair's_order": {"agree": 1, "disagree": 0}, "mean_difference": -0.25, "mean_absolute_difference_as_percent_of_the_mean_size": 41.0, "mean_absolute_difference_in_changes_between_members_as_percent_of_their_mean_size": 11.1}, "rev-vdW-DF2 against r²SCAN+rVV10": {"on_each_member's_sign": {"agree": 2, "disagree": 0}, "on_each_pair's_order": {"agree": 1, "disagree": 0}, "mean_difference": -0.08, "mean_absolute_difference_as_percent_of_the_mean_size": 13.1, "mean_absolute_difference_in_changes_between_members_as_percent_of_their_mean_size": 11.1}, "ωB97M-V against r²SCAN+rVV10": {"on_each_member's_sign": {"agree": 2, "disagree": 0}, "on_each_pair's_order": {"agree": 1, "disagree": 0}, "mean_difference": -0.045, "mean_absolute_difference_as_percent_of_the_mean_size": 7.4, "mean_absolute_difference_in_changes_between_members_as_percent_of_their_mean_size": 5.6}, "RPBE against r²SCAN+rVV10": {"on_each_member's_sign": {"agree": 2, "disagree": 0}, "on_each_pair's_order": {"agree": 1, "disagree": 0}, "mean_difference": 0.35, "mean_absolute_difference_as_percent_of_the_mean_size": 57.4, "mean_absolute_difference_in_changes_between_members_as_percent_of_their_mean_size": 0.0}}}]}